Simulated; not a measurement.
{"formula": "W2Te3Se", "space_group": "Pm", "property": "one free layer's structure and bands, and the energy to peel it off the crystal", "method": {"name": "r²SCAN+rVV10", "program": "dft", "known_error": "In our tests its exfoliation energies lay within the wide scatter of measurements for three crystals and 35% under the one measurement for a fourth, and of gapless layers only graphene has been compared, whose work function it put 0.3 eV too low."}, "notes": ["The layer is polar, so its work functions are for its lower face and then its upper one, by the heights in its structure.", "The layer's values leave out spin–orbit coupling.", "The shortest contact between the crystal's layers is Te–Se.", "The layer was relaxed with about 14 Å of vacuum between its images, keeping its symmetry, and wasn't tested for distortions or unstable vibrations. Its cell is converged to about 0.3% by its stress, with any steps made between relaxations in fixed cells.", "The space group and the ground state are the bulk crystal's, as are the sizes of the errors in the later notes, though their warnings about the method hold for the layer too."], "caution": "Some of these results are doubtful; see the notes after them.", "structure": {"free_layer": {"layer_group_in_its_standard_setting": "pm11", "cell": {"a": 3.426, "b": 6.247, "gamma": 90.0}, "columns": ["element", "x", "y", "height_Å"], "atoms": [["W", 0.5, 0.6918, 0.018], ["W", 0.0, 0.0469, 0.219], ["Te", 0.0, 0.7898, -1.969], ["Te", 0.5, 0.2991, -1.359], ["Te", 0.0, 0.4425, 1.637], ["Se", 0.5, 0.9512, 1.969]], "relaxed_in": "r²SCAN+rVV10"}, "bulk_crystal": {"cell": {"a": 6.258, "b": 3.432, "c": 7.124, "beta": 90.87}, "sites": [["W", "1a", 0, 0, 0], ["W", "1b", 0.3561, 0.5, 0.0277], ["Te", "1a", 0.2632, 0, 0.3058], ["Te", "1a", 0.6021, 0, 0.8011], ["Te", "1b", 0.752, 0.5, 0.2226], ["Se", "1b", 0.0899, 0.5, 0.7552]], "relaxed_in": "r²SCAN+rVV10", "starting_structure": "a calculated one from the Open Quantum Materials Database"}}, "values": {"exfoliation_energy_meV_per_Å2": 19.1, "exfoliation_energy_meV_per_atom": 68, "exfoliation_energy_from_a_better_stacking_meV_per_Å2": 20.2, "layer_band_gap_eV": 0.0, "layer_states_at_fermi_level_per_eV_per_atom": 0.18, "layer_band_overlap_eV": 0.12, "layer_work_function_eV": [4.48, 4.89], "layer_step_in_vacuum_level_eV": 0.41, "layer_magnetic_order": "none", "layer_thickness_between_outermost_nuclei_Å": 3.94, "layer_strain_when_freed_percent": -0.2, "layer_spacing_in_the_crystal_Å": 7.12, "shortest_contact_between_layers_Å": 3.8}, "ground_state": {"method": "r²SCAN+rVV10", "program": "dft", "energy_above_hull_meV_per_atom": 17, "magnetic_order": "none"}, "notes_on_the_results": {"notes": ["By an estimate from runs of rigid layers, the crystal would gain 1.2 meV/Å² by sliding its layers to another stacking.", "The layer's bands overlap only slightly, and the method makes gaps too narrow, so the real layer may have one.", "The remaining notes are on the crystal's structure and ground state.", "Learned potentials relaxed some other structures of this formula and put them higher, and DFT didn't calculate them, so one may still be lower."]}, "run_times": {"this_property": ["r²SCAN+rVV10 single point, 10 runs (6 atoms): from 15 s (144 k-points, spin-polarised, cell with vacuum) to 40 s (1,440 k-points) on 16 vCPUs (AMD EPYC), summing to 4.8 min.", "r²SCAN+rVV10 single point, 2 runs (6 atoms, 144 k-points, cell with vacuum): 25 to 28 s each on 4 vCPUs (AMD EPYC).", "r²SCAN+rVV10 relaxation in a fixed cell, 4 runs (6 atoms, 144 k-points, cell with vacuum): from 15 s to 18 s (both of those: 4 steps) on 16 vCPUs (AMD EPYC), summing to 68 s.", "r²SCAN+rVV10 single point with band energies, 3 runs (6 atoms, 144 k-points, cell with vacuum): from 11 s (bands at 23 k-points) to 21 s (bands at 190 k-points) on 16 vCPUs (AMD EPYC), summing to 44 s.", "Together these used 1.8 vCPU-hours."]}}